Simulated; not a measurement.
{"formula": "YSi2", "space_group": "I4_1/amd", "property": "dilute substitutional solute", "of": {"solute": "Hf"}, "method": {"name": "r²SCAN supercell, relaxed in a fixed cell and corrected for its strain", "program": "dft", "known_error": "In pure non-magnetic metals, plain r²SCAN missed 22 measured heats of solution by 0.13 eV on average and up to 0.5, 32 changes of volume by 0.6 Å³ and up to 3.8, with transition metals' the worst, and 18 bindings with a vacancy by 0.07 eV and up to 0.2, and all three heats at saturation were 0.3 to 0.7 eV too high; no compound was checked."}, "notes": ["One atom of Hf took the place of one of Y or Si in a supercell of 54 atoms that repeats every 11.1 Å, and the atoms were relaxed in the fixed cell. Each of two unlike sites was calculated.", "No site between the atoms was calculated. Each relaxation kept its starting symmetry, so a lower form with less would have been missed. Zero-point motion and the entropy of vibrations are left out."], "caution": "The crystal's structure or ground state is in some doubt; see the notes after the results.", "structure": {"origin_choice": 2, "cell": {"a": 4.01, "c": 14.324}, "sites": [["Y", "4a", 0, 0.75, 0.125], ["Si", "8e", 0, 0.25, 0.2922]], "relaxed_in": "r²SCAN", "starting_structure": "a calculated one from the Materials Project"}, "values": {"replaces": "Y", "heat_of_solution_from_its_element_eV": -0.23, "chemical_potential_of_the_replaced_atom_for_that_heat_from_its_element_eV": -1.93, "heat_of_solution_at_saturation_eV": 1.48, "change_of_volume_Å3_per_solute_atom": -8.8, "strongest_binding_with_a_neighbouring_vacancy_that_is_not_rare_at_that_chemical_potential_eV": 0.42, "that_vacancy_is_of": "Si"}, "ground_state": {"method": "r²SCAN", "program": "dft", "energy_above_hull_meV_per_atom": 78, "magnetic_order": "none"}, "notes_on_the_results": {"notes": ["Its heat of solution on Y is −0.23 eV, counted from hcp Hf (space group P6_3/mmc), so dissolving it gives off heat. That is for the growth of the host that favours the solute most, with a chemical potential, counted from the element at 0 K, of −1.93 eV for Y, in equilibrium with elemental Si. It would be 1.51 eV on Si, in the growth that favours each. At saturation the heat on Y is 1.48 eV, with chemical potentials, counted from the elements at 0 K, of −1.71 eV for Hf and −1.93 eV for Y, in equilibrium with elemental Si and solid HfSi from the Materials Project. The higher that is, the less dissolves. The host lies 78 meV per atom above its competing phases, which set the chemical potentials. Its own atoms' are on average that much higher, and one element's may be several times that, which would shift the heats.", "Relaxing moves the nearest atoms: 12 Si by 0.06 Å inwards on average. By the cell's stress and the host's bulk modulus, each atom of Hf would shrink the crystal by 8.8 Å³, or 46% of a mean atom's volume. For the fixed cell's strain, 0.01 eV has been taken off its energy there. No moment was put on the solute.", "Its binding energy with a vacancy of Si at 3.07 Å is 0.42 eV, so they attract. There the Hf, which is on Y, moves 0.10 Å away from the empty site. With other neighbours it is 0.42 eV for Si at 3.12 Å, 0.14 eV for Y at 4.10 Å and 0.06 eV for Y at 4.01 Å. Each is counted from the solute and the vacancy in cells of their own, with every cell corrected for its strain. A lone vacancy takes −0.62 eV on Si and 1.21 eV on Y, in the growth for which the heat of solution is given. A kind that takes over 0.3 eV more than the cheapest is rare, and its binding doesn't count.", "The remaining notes are on the crystal's structure and ground state.", "Learned potentials relaxed some other structures of this formula and put them higher, and DFT didn't calculate them, so one may still be lower."]}, "run_times": {"this_property": ["Choice of a supercell: 2 s on 16 vCPUs (Intel Xeon).", "r²SCAN single point, 3 runs (6 atoms, 1,152 k-points): 6 to 14 s each on 4 vCPUs, summing to 32 s.", "r²SCAN single point, 8 runs (128 k-points): from 43 s to 3.2 min (both of those: 53 atoms) on 16 vCPUs (AMD EPYC), summing to 13 min.", "r²SCAN relaxation in a fixed cell, 16 runs (16 k-points): from 18 s (53 atoms, 4 steps) to 99 s (53 atoms, 9 steps) on 16 vCPUs (AMD EPYC), summing to 9.8 min.", "Together these used 6.0 vCPU-hours.", "Its runs, timed or not, include those on the perfect crystal, but not any shared ones behind its elements' energies and its competing phases."]}}